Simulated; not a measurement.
{"formula": "SiO2", "space_group": "Imma", "property": "electric field gradients and quadrupole couplings", "method": {"name": "r²SCAN", "program": "dft", "known_error": "In our tests on 74 crystals, 83 quadrupole couplings of various elements lay typically 10% from the measured ones, and within 25% four times in five, though small ones can be far off."}, "notes": ["The gradients are for atoms at rest. Vzz is the tensor's principal value of largest size. A coupling is the size of eQVzz/h, for the isotope's tabulated quadrupole moment Q (Stone, IAEA, INDC(NDS)-0833, 2021). A site's number counts its element's sites in the structure's order.", "The remaining notes are on the crystal's structure and ground state.", "The gap in r²SCAN is typically 20 to 30% too narrow, by our tests."], "caution": "Some of these results are doubtful; see the notes after them.", "structure": {"cell": {"a": 5.249, "b": 13.999, "c": 25.947}, "sites": [["Si", "4e", 0, 0.25, 0.0257], ["Si", "4e", 0, 0.25, 0.5446], ["Si", "8h", 0, 0.0398, 0.0588], ["Si", "8h", 0, 0.0537, 0.6062], ["Si", "8h", 0, 0.1399, 0.716], ["O", "4a", 0, 0, 0], ["O", "4e", 0, 0.25, 0.6963], ["O", "8g", 0.25, 0.6198, 0.25], ["O", "8h", 0, 0.0678, 0.6677], ["O", "8h", 0, 0.155, 0.0605], ["O", "8h", 0, 0.1573, 0.5803], ["O", "8i", 0.2497, 0.25, 0.9903], ["O", "16j", 0.25, 0.0037, 0.0886]], "relaxed_in": "r²SCAN", "starting_structure": "a calculated one from the Materials Project"}, "values": {"sites": {"Si1": {"Vzz_1e21_V_per_m2": -1.38, "asymmetry": 0.79}, "Si2": {"Vzz_1e21_V_per_m2": 0.42, "asymmetry": 0.85}, "Si3": {"Vzz_1e21_V_per_m2": 0.87, "asymmetry": 0.15}, "Si4": {"Vzz_1e21_V_per_m2": 0.74, "asymmetry": 0.77}, "Si5": {"Vzz_1e21_V_per_m2": 0.81, "asymmetry": 0.52}, "O1": {"Vzz_1e21_V_per_m2": 10.4, "asymmetry": 0.06, "Vzz_axis": "towards a neighbouring Si", "isotope": "17O", "quadrupole_coupling_size_MHz": 6.41, "highest_NQR_line_MHz": 1.92}, "O2": {"Vzz_1e21_V_per_m2": 9.18, "asymmetry": 0.22, "Vzz_axis": "along b", "isotope": "17O", "quadrupole_coupling_size_MHz": 5.68, "highest_NQR_line_MHz": 1.69}, "O3": {"Vzz_1e21_V_per_m2": 9.83, "asymmetry": 0.04, "Vzz_axis": "towards a neighbouring Si", "isotope": "17O", "quadrupole_coupling_size_MHz": 6.08, "highest_NQR_line_MHz": 1.82}, "O4": {"Vzz_1e21_V_per_m2": 9.61, "asymmetry": 0.11, "Vzz_axis": "at 14° to its shortest bond (to Si)", "isotope": "17O", "quadrupole_coupling_size_MHz": 5.95, "highest_NQR_line_MHz": 1.78}, "O5": {"Vzz_1e21_V_per_m2": 9.41, "asymmetry": 0.24, "Vzz_axis": "at 21° to its shortest bond (to Si)", "isotope": "17O", "quadrupole_coupling_size_MHz": 5.82, "highest_NQR_line_MHz": 1.73}, "O6": {"Vzz_1e21_V_per_m2": 9.66, "asymmetry": 0.02, "Vzz_axis": "towards a neighbouring Si", "isotope": "17O", "quadrupole_coupling_size_MHz": 5.98, "highest_NQR_line_MHz": 1.79}, "O7": {"Vzz_1e21_V_per_m2": 9.82, "asymmetry": 0.01, "Vzz_axis": "towards a neighbouring Si", "isotope": "17O", "quadrupole_coupling_size_MHz": 6.08, "highest_NQR_line_MHz": 1.82}, "O8": {"Vzz_1e21_V_per_m2": 10.1, "asymmetry": 0.03, "Vzz_axis": "towards a neighbouring Si", "isotope": "17O", "quadrupole_coupling_size_MHz": 6.24, "highest_NQR_line_MHz": 1.87}}}, "ground_state": {"method": "r²SCAN", "program": "dft", "energy_above_hull_meV_per_atom": 25, "magnetic_order": "none"}, "notes_on_the_results": {"notes": ["By Löwdin's projections, O1's p orbital along the axis of Vzz holds 1.59 electrons, and the two across it 1.83 each on average; O3's p orbital along the axis of Vzz holds 1.59 electrons, and the two across it 1.82 each on average; O8's p orbital along the axis of Vzz holds 1.59 electrons, and the two across it 1.83 each on average. These counts move charge from anions to cations, so they compare only between sites with like neighbours, and to about 0.03 electron. In our tests such counts followed large changes of a gradient, but not always those of about 10%.", "Where the asymmetry is near 1, Vzz's sign and axis say little.", "The remaining notes are on the crystal's structure and ground state.", "The crystal lies 25 meV per atom above another structure of this formula, a measured one (COD 9005017) in space group P3_221."]}, "run_times": {"this_property": ["r²SCAN single point with electric field gradients (48 atoms, 40 k-points): 16 s on 16 vCPUs (AMD EPYC).", "r²SCAN single point (48 atoms, 40 k-points): 17 s on 16 vCPUs (AMD EPYC).", "Together these used 8.8 vCPU-minutes."]}}